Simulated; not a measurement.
{"formula": "Ge2P2S6", "space_group": "Pc", "property": "point defect", "of": {"defect": "Br on S's site", "site": ["S", "2a", 0.9667, 0.2328, 0.5529]}, "method": {"name": "DD-RSH-CAM supercell at one k-point, with the atoms held where r²SCAN+rVV10 left them after a search in PBEsol, and corrected for its size", "program": "VASP 6.6.1, with our DFT code for the band gap and the permittivities, and pydefect 0.10.1 for the correction", "known_error": "Seventeen donors' levels were 0.19 eV from measured ones on average, but the six deeper than 0.1 eV were 0.4 off and the worst 1.7."}, "notes": ["Only the nearest neighbours are listed, so longer bonds may be left out.", "The remaining notes are on the crystal's structure and ground state.", "The gap in r²SCAN+rVV10 is typically 20 to 30% too narrow, by our tests."], "caution": "Some of these results are doubtful; see the notes after them.", "structure": {"cell": {"a": 6.398, "b": 7.442, "c": 11.456, "beta": 123.29}, "sites": [["Ge", "2a", 0, 0.0947, 0], ["Ge", "2a", 0.4294, 0.3554, 0.4645], ["P", "2a", 0.8321, 0.1365, 0.2346], ["P", "2a", 0.8292, 0.3556, 0.3659], ["S", "2a", 0.0524, 0.4567, 0.8591], ["S", "2a", 0.2018, 0.0715, 0.3388], ["S", "2a", 0.4757, 0.4519, 0.276], ["S", "2a", 0.649, 0.0689, 0.7574], ["S", "2a", 0.6759, 0.2262, 0.0384], ["S", "2a", 0.9667, 0.2328, 0.5529]], "relaxed_in": "r²SCAN+rVV10", "starting_structure": "a guess, made by putting other elements into another crystal's structure, and relaxing or resizing it with learned potentials"}, "values": {"host_band_gap_eV": 3.21, "stable_charges": null, "transition_levels": [{"charges": "+1/-1", "above_valence_band_eV": null, "below_conduction_band_eV": null}]}, "ground_state": {"method": "r²SCAN+rVV10", "program": "our DFT code", "energy_above_hull_meV_per_atom": 19, "magnetic_order": "none"}, "notes_on_the_results": {"notes": ["Charges from +1 to −1 were calculated, in a supercell of 60 atoms whose images lie 9.8 Å apart. There, at one mean-value k-point, away from Γ, VASP relaxed 13 defect structures with PBEsol, and then, with r²SCAN+rVV10, the best at each charge that the defect held. A relaxation stops, often at its first step in the second functional, once it is predicted to gain under 4 meV more in the first or 8 meV in the second, and that gain is counted. One that runs out of steps may have up to 50 meV left. The size correction (after Kumagai and Oba) uses a static permittivity of 9 to 21 by axis. Of three sites it is on the one that is lowest at a charge of +1, by 0.09 and 0.16 eV in PBEsol. Its other charges were started only there, and on another site its levels may differ. Of the six sites that S has, only three were calculated.", "VASP then ran DD-RSH-CAM on two of the defect's structures and on the perfect cell, with the atoms held. Those are the states that were stable in r²SCAN or might become so, and the hybrid hasn't tested any other charge. The valence-band top is the perfect cell's highest level, moved by r²SCAN's step from its k-point to the true top, and the gap of 3.2 eV is DD-RSH-CAM's by our DFT code. DD-RSH-CAM's share of exact exchange falls from 100% at short range to 16% at long range, which is the inverse of the crystal's electronic permittivity, and is half way between at 0.4 Å.", "As the Fermi level rises through the gap, the defect's charge seems to go from +1 to −1. (+1/−1) isn't settled: at a charge of 0, the search for a trapped hole found only one that has at most a quarter of its orbital on any one atom, and whose depth this method can't give. Such a carrier can still be a small polaron that one atom shares with its neighbours. By r²SCAN or r²SCAN+rVV10, with the self-interaction taken out, most that we examined had over two thirds of their orbital on seven atoms. Whatever that state's energy, the charges +1 and −1 cross 1.61 eV above the valence-band top and 1.59 eV below the conduction-band bottom, so the acceptor level is at least that deep. The charge of +1 may not be stable at all, since the state at a charge of 0 may lie lower.", "Counting from the valence-band top, the study from r²SCAN+rVV10's energies, in HSE06's gap of 2.9 eV, has (+1/−1) unsettled at 1.37 eV.", "At a charge of +1, it has 1 P at 2.29 Å, where S had 1 P at 2.03 Å. At a charge of −1, it has 2 Ge at 2.49 to 3.01 Å, where S had 1 P at 2.03 Å and 2 Ge at 2.55 to 3.14 Å (of which 1 P is now 3.61 Å away), and one P atom has moved 1.5 Å away from the defect's site."]}, "run_times": {"this_property": ["Our DFT code, r²SCAN DFPT permittivity and Born charges with their ground state (20 atoms, 36 k-points, further k-points of its own for the field's response): 48 s on 16 vCPUs (Intel Xeon).", "Our DFT code, RPA@r²SCAN dielectric matrix at one q-point with its ground state (20 atoms, 2 k-points, 1,902 empty bands, 150 eV screening cutoff): 56 s on 16 vCPUs (AMD EPYC).", "Our DFT code, DD-RSH-CAM single point (20 atoms, 24 k-points): 3.1 min on 16 vCPUs (AMD EPYC).", "Our DFT code, DD-RSH-CAM's screened stand-in single point with band energies (20 atoms, 24 k-points, bands at 3 k-points): 6.8 min on 16 vCPUs (Intel Xeon).", "Our DFT code, r²SCAN single point (20 atoms, 24 k-points): 17 s on 4 vCPUs (AMD EPYC).", "Our DFT code, r²SCAN single point (20 atoms, 90 k-points): 13 s on 16 vCPUs (AMD EPYC).", "Our DFT code, r²SCAN single point with band energies, 2 runs (20 atoms, 24 k-points): 14 s (bands at 33 k-points) and 28 s (bands at 75 k-points) on 16 vCPUs (AMD EPYC).", "Our DFT code, r²SCAN single point with band energies (20 atoms, 24 k-points, bands at 9 k-points): 22 s on 4 vCPUs (AMD EPYC).", "Our DFT code, HSE06 single point with band energies (20 atoms, 24 k-points, bands at 3 k-points): 5.4 min on 16 vCPUs (AMD EPYC).", "Our DFT code, r²SCAN single point with band energies (20 atoms, 54 k-points, bands at 4 k-points): 7 s on 16 vCPUs (AMD EPYC).", "Our DFT code, r²SCAN DFPT Γ-point phonons, permittivity and Born charges with their ground state (20 atoms, 36 k-points, further k-points of its own for the field's response): 91 s on 16 vCPUs (AMD EPYC).", "pydefect, finite-size charge corrections, 42 runs: 2 to 6 s each on 4 vCPUs, summing to 2.2 min.", "Its runs, timed or not, include those on the perfect crystal, and the semilocal search for the defect's structures."]}}